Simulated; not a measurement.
{"formula": "Ba7PtAg4", "space_group": "Cm", "property": "Bader charges", "method": {"name": "r²SCAN, with Bader's analysis of the density", "program": "our DFT code", "known_error": "In our tests on over 100 crystals, our DFT code's and VASP's mean charges of an element differed by 0.01 e in the median, and by about 0.3 e at most, in perchlorates, where our DFT code's match a calculation with all the electrons."}, "notes": ["Sites are numbered by element in the order of the structure's list, and are given only where an element's atoms differ by 0.05 e or more.", "A Bader charge is not an oxidation state: in a salt it's usually smaller, and in an alloy it also counts how the atoms share the space.", "Our own script averages the atoms' charges, and gives any maximum of the density on a bond between two like atoms of a non-metal or metalloid to those atoms.", "Electrons between the atoms, as in an electride, count as an atom's unless the density has a maximum there.", "The values leave out spin–orbit coupling."], "values": {"mean_charges_e": {"Ba": 1.07, "Pt": -1.77, "Ag": -1.43}, "charges_of_unlike_sites_e": {"Ba1": 1.05, "Ba2": 1.05, "Ba3": 1.1, "Ba4": 1.04, "Ba5": 1.12, "Ba6": 1.02, "Ba7": 1.11, "Ag1": -1.47, "Ag2": -1.43, "Ag3": -1.52, "Ag4": -1.29}, "mean_basin_volumes_Å3": {"Ba": 36.7, "Pt": 44.3, "Ag": 50.7}}, "structure": {"cell": {"a": 15.682, "b": 4.652, "c": 14.382, "beta": 106.09}, "sites": [["Ba", "2a", 0, 0, 0], ["Ba", "2a", 0.0661, 0, 0.5572], ["Ba", "2a", 0.2797, 0, 0.4057], ["Ba", "2a", 0.3774, 0, 0.7251], ["Ba", "2a", 0.5334, 0, 0.2635], ["Ba", "2a", 0.6892, 0, 0.8262], ["Ba", "2a", 0.7533, 0, 0.1364], ["Pt", "2a", 0.142, 0, 0.2006], ["Ag", "2a", 0.0335, 0, 0.778], ["Ag", "2a", 0.3329, 0, 0.9735], ["Ag", "2a", 0.7305, 0, 0.5812], ["Ag", "2a", 0.9118, 0, 0.347]], "relaxed_in": "r²SCAN", "starting_structure": "a calculated one from the Alexandria database"}, "ground_state": {"method": "r²SCAN", "program": "our DFT code", "energy_above_hull_meV_per_atom": 70, "magnetic_order": "none"}, "run_times": {"this_property": ["Our DFT code, r²SCAN single point with Bader charges (12 atoms, 192 k-points): 46 s on 16 vCPUs (Intel Xeon)."]}}